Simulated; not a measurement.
{"formula": "La5NiRe3O16", "space_group": "P-1", "property": "relaxed structure and formation energy", "method": {"name": "r²SCAN+U (U = 2.4 eV on Ni)", "program": "dft", "known_error": "On oxides and halides with a U in our tests, it missed measured formation enthalpies by 0.03 eV per atom and volumes by 1% on average. Its competing phases and elements may have used any of our builds. Put on one zero, their energies agreed within 0.13 meV per atom in nine of ten, but about one magnetic run in fifty ended in another state."}, "notes": ["A learned potential took the relaxation's first steps, and DFT finished it. No distortion of lower symmetry was looked for, except any that an order of spins or orbitals brings, so the crystal may be unstable against one.", "The values with spin–orbit coupling rest on a further run, with no atom moved and the spins started along c. All the others leave it out.", "The hull is built from a list of measured and predicted phases of these elements, in the same method. Most of those were relaxed by a learned potential and then loosely by DFT, which in a few left the potential's cell as it was.", "The energies of the metals with a U, and of O₂, F₂ and Cl₂, each have a shift that is fitted to measured formation enthalpies.", "A label such as La1 counts that element's sites, in the structure's order.", "Our list of phases has no other structure of this formula, so none was compared.", "The magnetic orders were compared without spin–orbit coupling, which is strong on Re, and can change which is lowest.", "r²SCAN+U can choose the wrong magnetic order, or give one to a crystal that really has none."], "caution": "Some of these results are doubtful; see the notes after them.", "structure": {"cell": {"a": 5.635, "b": 5.637, "c": 10.166, "alpha": 93.51, "beta": 93.25, "gamma": 90.83}, "sites": [["La", "1a", 0, 0, 0], ["La", "2i", 0.033, 0.5051, 0.7032], ["La", "2i", 0.4868, 0.9745, 0.3038], ["Ni", "1h", 0.5, 0.5, 0.5], ["Re", "1b", 0, 0, 0.5], ["Re", "2i", 0.444, 0.4436, 0.1048], ["O", "2i", 0.0696, 0.0725, 0.6851], ["O", "2i", 0.1846, 0.286, 0.4663], ["O", "2i", 0.2251, 0.2208, 0.1752], ["O", "2i", 0.2285, 0.6953, 0.134], ["O", "2i", 0.3012, 0.8073, 0.4987], ["O", "2i", 0.2973, 0.7641, 0.8654], ["O", "2i", 0.3104, 0.3046, 0.9348], ["O", "2i", 0.4571, 0.4559, 0.6986]], "relaxed_in": "r²SCAN+U (U = 2.4 eV on Ni)", "before_relaxation": {"source": "a measured one from the Crystallography Open Database", "space_group": "P-1", "cell": {"a": 5.633, "b": 5.636, "c": 10.173, "alpha": 93.63, "beta": 93.22, "gamma": 90.43}, "sites": [["La", "1a", 0, 0, 0], ["La", "2i", 0.0344, 0.5076, 0.7001], ["La", "2i", 0.4843, 0.9757, 0.3027], ["Ni", "1h", 0.5, 0.5, 0.5], ["Re", "1b", 0, 0, 0.5], ["Re", "2i", 0.4413, 0.4443, 0.1064], ["O", "2i", 0.0656, 0.0756, 0.6849], ["O", "2i", 0.192, 0.2812, 0.4651], ["O", "2i", 0.2185, 0.2205, 0.1752], ["O", "2i", 0.225, 0.695, 0.1315], ["O", "2i", 0.2965, 0.8045, 0.5004], ["O", "2i", 0.3, 0.772, 0.8632], ["O", "2i", 0.3164, 0.3024, 0.9336], ["O", "2i", 0.4567, 0.4587, 0.6972]]}}, "values": {"formation_energy_eV_per_atom": -2.866, "energy_above_hull_meV_per_atom": 16, "band_gap_eV": 0.42, "gap_is_direct": true, "least_direct_gap_eV": 0.42, "density_g_per_cm3": 8.09, "volume_Å3_per_atom": 12.87, "magnetic_order": "ferrimagnetic", "kind_of_order_is_decided_in_this_method": true, "net_moment_μB_per_formula_unit": 0.0, "formation_energy_with_spin_orbit_eV_per_atom": -2.86, "band_gap_with_spin_orbit_eV": 0.44, "dimensions_of_bonding": 3, "is_polar": false, "nearest_neighbours_Å": {"Re–O": 1.9, "Ni–O": 2.08, "La–O": 2.4}, "neighbours": {"La1": "8 O (2 at 2.40, 2 at 2.56 and 4 at 2.57 Å) [LaO₈ cube; 2 more O at 3.30 Å]", "La2": "12 O at 2.41 to 3.25 Å [distorted LaO₁₂ cuboctahedron]", "La3": "11 O at 2.42 to 3.22 Å [1 more O at 3.33 Å]", "Ni": "6 O (4 at 2.08 and 2 at 2.13 Å) [NiO₆ octahedron, angles 85 to 95°]", "Re1": "6 O (2 at 1.92, 2 at 1.96 and 2 at 2.03 Å) [ReO₆ octahedron]", "Re2": "6 O at 1.90 to 2.09 Å and 1 Re at 2.38 Å [ReO₆ octahedron, angles 80 to 107°]", "O1": "1 Re at 1.92 Å and 2 La at 2.45 and 2.51 Å", "O2": "1 Re at 1.96 Å, 1 Ni at 2.13 Å (Re–O–Ni 150°) and 3 La (1 at 2.43, 1 at 2.82 and 1 at 2.96 Å)", "O3, O4 and O6": "1 Re at 1.90 to 1.94 Å and 3 La at 2.40 to 2.67 Å", "O5": "1 Re at 2.03 Å, 1 Ni at 2.08 Å (Re–O–Ni 156°) and 4 La (2 at 2.52, 1 at 3.14 and 1 at 3.20 Å)", "O7": "2 Re at 1.96 and 2.04 Å (73° apart) and 3 La (1 at 2.57, 1 at 3.04 and 1 at 3.09 Å)", "O8": "1 Ni at 2.08 Å, 1 Re at 2.09 Å (Ni–O–Re 148°) and 2 La at 2.41 and 2.45 Å"}, "shortest_distances_of_other_pairs_Å": {"La–Re": 3.41, "La–Ni": 3.43, "La–La": 3.85, "Ni–Re": 3.96}, "lowest_mixture_of_other_formulas": [{"formula": "La3Re2O10", "space_group": "C2/m", "share_of_atoms": 0.6, "formation_energy_eV_per_atom": -2.954, "structure_is_from": "the Materials Project"}, {"formula": "La2ReO5", "space_group": "I4/m", "share_of_atoms": 0.32, "formation_energy_eV_per_atom": -3.16, "structure_is_from": "the Materials Project"}, {"formula": "NiO", "space_group": "Fm-3m", "share_of_atoms": 0.08, "formation_energy_eV_per_atom": -1.234, "structure_is_from": "the Materials Project"}], "energy_above_that_mixture_meV_per_atom": 16}, "measured": ["Measured at an unlisted temperature: a = 5.633 Å, b = 5.636 Å, c = 10.173 Å, α = 93.63°, β = 93.22° and γ = 90.43° (Chi et al., Journal of Solid State Chemistry 170, 165, 2003; COD 1531156). The relaxed volume is the same. In the measured cell, the relaxed fractional coordinates put every atom within 0.06 Å of its measured place.", "Measured: volume 12.87 Å³/atom (diffraction)."], "notes_on_the_results": {"notes": ["Through its 8 O, La1 shares edges with 8 La and 2 Re, and corners with 6 Re. Through its 12 O, La2 shares faces with 5 La, 2 Ni and 4 Re, edges with 2 La, and corners with 7 La and 1 Re. Through its 11 O, La3 shares faces with 4 La, 1 Ni and 3 Re, edges with 3 La, 1 Ni and 1 Re, and corners with 7 La and 1 Re. Through its 6 O, Ni shares faces with 6 La, edges with 2 La, and corners with 6 Re. Through its 6 O, Re1 shares faces with 6 La, edges with 2 La, and corners with 4 Ni. Through its 6 O, Re2 shares faces with 4 La, edges with 1 La and 1 Re, and corners with 5 La and 1 Ni.", "The formation energy is relative to double hcp La, Ni's fitted energy, hcp Re and O₂'s fitted energy.", "The relaxed crystal is itself among the listed phases, and the Materials Project or the COD lists a sample in its space group.", "Occupations of the d shells' natural orbitals, out of 1 for each spin, with U = 2.4 eV on Ni: Ni, majority 1.00 × 2, 0.99 × 3 and minority 0.99 × 3, 0.15, 0.14.", "The electrons with a U may settle in several states, and this is the lowest that a search found in this cell.", "The band gap is direct, at the zone-boundary point k = (0.5, 0.5, −0.5). Both edges of the gap belong to the spin of the negative moments. The conduction bands are as low at a point near k = (0.32, 0.42, −0.48), to within 0.01 eV. Here k is in the reciprocal axes of the conventional cell.", "The crystal has moments on Re, which has no U, and in our tests on such compounds the gap in r²SCAN+U was typically a third of HSE06's."]}, "run_times": {"relaxation_and_ground_state": ["The learned potential PET-OMat, first guess at the structure, which DFT may not use (25 atoms): 10 s on 4 vCPUs (AMD EPYC).", "r²SCAN+U single point, 21 runs: from 11 s (25 atoms, 60 k-points, spin-polarised, light settings) to 2.9 min (50 atoms, 64 k-points, spin-polarised) on 16 vCPUs (AMD EPYC), summing to 19 min.", "r²SCAN+U single point, 2 runs (25 atoms, 16 k-points, spin-polarised, light settings): 17 to 23 s each on 4 vCPUs (AMD EPYC).", "r²SCAN+U search for the lowest filling of the orbitals, 2 runs (25 atoms, 8 k-points, spin-polarised, light settings): 21 s to 2.3 min each on 4 vCPUs (AMD EPYC).", "r²SCAN+U relaxation, 4 runs (spin-polarised): from 58 s (25 atoms, 60 k-points, 6 steps) to 2.4 min (25 atoms, 128 k-points, 9 steps) on 16 vCPUs (AMD EPYC), summing to 7.2 min.", "r²SCAN+U single point with band energies, 3 runs (25 atoms, spin-polarised): from 55 s (128 k-points, bands at 68 k-points) to 97 s (128 k-points, bands at 227 k-points) on 16 vCPUs, summing to 3.6 min.", "r²SCAN+U+SOC single point with band energies (25 atoms, 50 k-points, bands at 18 k-points): 4.7 min on 16 vCPUs (AMD EPYC).", "Together these used 9.4 vCPU-hours."]}}